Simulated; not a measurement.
{"formula": "AgCuF3", "space_group": "P-1", "property": "lattice thermal conductivity", "of": {"temperature_K": 600}, "method": {"name": "the phonons' Boltzmann equation with three-phonon, four-phonon and isotope scattering but none by spins, and wave-like tunnelling between branches, on forces from r²SCAN", "program": "The DFT code, phono3py 4.13 and FourPhonon 1.3, with our own scripts for the force constants", "known_error": "In our tests near 300 K, some in PBEsol, crystals that were too anharmonic for this method or had imaginary modes came out at 0.3 to 4 times the measured value."}, "notes": ["The crystal is taken as perfectly ordered, and any mixing of its elements on one kind of site, as in a solid solution, would usually lower the conductivity, and greatly if their masses differ widely.", "The forces are those of the antiferromagnetic state that was calculated, at 0 K. Heat that the spins carry is left out, and so is their scattering of phonons. That scattering would lower the lattice's part, above all where the spins are disordered. In our test at 300 K, MnF₂, MnO and MnTe, and NiO and Fe₂O₃ with a U, came out at 0.7 to 1.4 times their measured conductivities, but Cr₂O₃ at 3.4 times.", "An element's sites are numbered in the order in which the structure lists them.", "Wavevectors q are in the reciprocal axes of the conventional cell.", "The remaining notes are on the crystal's structure and ground state.", "r²SCAN can choose the wrong magnetic order, or give one to a crystal that really has none."], "caution": "Some of these results are doubtful; see the notes after them.", "structure": {"cell": {"a": 5.555, "b": 5.553, "c": 8.08, "alpha": 89.14, "beta": 89.39, "gamma": 85.64}, "sites": [["Ag", "2i", 0.0338, 0.503, 0.2502], ["Ag", "2i", 0.4649, 0.0121, 0.7503], ["Cu", "1a", 0, 0, 0], ["Cu", "1b", 0, 0, 0.5], ["Cu", "1e", 0.5, 0.5, 0], ["Cu", "1h", 0.5, 0.5, 0.5], ["F", "2i", 0.0268, 0.9228, 0.7276], ["F", "2i", 0.1866, 0.2673, 0.9648], ["F", "2i", 0.2336, 0.3127, 0.5354], ["F", "2i", 0.2858, 0.7868, 0.4514], ["F", "2i", 0.2922, 0.7917, 0.0443], ["F", "2i", 0.4946, 0.4202, 0.2278]], "relaxed_in": "r²SCAN", "starting_structure": "a calculated one from the Materials Project"}, "values": {"conductivity_W_per_m_K": null}, "ground_state": {"method": "r²SCAN", "program": "dft", "energy_above_hull_meV_per_atom": 0, "magnetic_order": "antiferromagnetic"}, "notes_on_the_results": {"notes": ["The conductivity isn't settled, since in displacements as large as thermal motion's at 600 K the cubic forces are 36.8% of the harmonic ones, and we trust force constants of the lattice at rest only up to 30%. The fitted force constants give no imaginary phonon.", "Its phonons' widths are on average 33.2% of their frequencies, counting none as over 100%, where we trust this perturbation theory only up to 8%. Without four-phonon scattering, whose calculated rates are unsure once they are so high, the mean width would be 18.0%. The solution itself came to 0.73 W/(m K), as a mean over directions. That and the figures below may be far off, and count as no values. In our tests, crystals that were too anharmonic mostly came out at 0.4 to 0.9 times their measured conductivities, but CuI at 4 times. The force constants were fitted to the forces in 70 randomly displaced supercells, with Born charges found by perturbation theory with PBEsol+U, on the crystal as relaxed in that, with a U of 7 eV on Cu.", "By direction, the solution came to 0.75 W/(m K) along a, 0.79 along b and 0.64 along c, and its principal values are 0.59, 0.68 and 0.93. The lowest lies 41° from c.", "The heat capacity is 3.24 MJ/(m³ K). In displacements as large as classical thermal motion's, the cubic forces are 37% of the harmonic ones. The strongest bonds set that figure, which says little of a loosely held atom. Over all the modes, most of which carry little heat, the phonons' widths are on average 33.2% of their frequencies, and would be 18.0% without four-phonon scattering. Four-phonon collisions make 38% of the scattering of those that carry the heat.", "Half of the heat is carried by phonons below 74 cm⁻¹, and nine tenths below 405, in a spectrum that reaches 525. Half is carried by free paths of over 0.23 nm, in modes that hold 4.6% of the heat capacity. Half is carried by phonons that are faster than 1.6 km/s, and half by those that live longer than 0.16 ps. These medians follow whichever modes still carry the heat, so more scattering can raise them.", "By frequency, in steps of 50 cm⁻¹ from zero, the shares of the heat are 46, 7, 8, 3, 4, 4, 9, 9, 3 and 7%, with 1% above 500. By branch, counted from the lowest at each wavevector, the first 6 carry 15, 21, 8, 2, 1 and 1%, and the other 54 together 53%.", "These are the 8 modes with the largest shares of the heat on this mesh of 405 wavevectors, each with its number of equivalent wavevectors, its frequency, speed and lifetime, and their joint share: branch 2 at q = (0, 1/9, 0), ×2, 13 cm⁻¹, 2.0 km/s, 7.3 ps, 2.5%; branch 2 at q = (0, 0, 1/5), ×2, 15 cm⁻¹, 1.8 km/s, 4.9 ps, 1.9%; branch 2 at q = (1/9, 0, 0), ×2, 12 cm⁻¹, 1.8 km/s, 6.0 ps, 1.7%; branch 1 at q = (0, 0, 1/5), ×2, 15 cm⁻¹, 1.9 km/s, 3.9 ps, 1.6%; branch 3 at q = (0, 1/9, 0), ×2, 27 cm⁻¹, 3.8 km/s, 1.1 ps, 1.4%; branch 2 at q = (1/9, 1/9, 0), ×2, 17 cm⁻¹, 1.8 km/s, 4.9 ps, 1.4%; branch 3 at q = (1/9, 0, 0), ×2, 26 cm⁻¹, 3.5 km/s, 1.1 ps, 1.2%; branch 1 at q = (0, 1/9, 0), ×2, 12 cm⁻¹, 1.7 km/s, 4.8 ps, 1.2%. The modes nearest Γ also stand for the longer waves that the mesh misses, so their shares, and those of the lowest frequencies, depend on the mesh. The four-phonon rates are sampled at random, so the lifetime and share of a mode that is scattered mostly that way can be far off.", "It would be 15% higher without four-phonon scattering, the same with one isotope of each element, and the same by relaxation times, which treat every collision as resisting the flow. Tunnelling between modes gives 79% of it, or 0.58 W/(m K), which is left out of the shares of the heat above. Our own correction for the longest sound waves, which phono3py's mesh samples poorly, gives 2% of the conductivity. In grains of 100 nm, whose walls scatter every phonon, it is 0.73 W/(m K), or 100% as much. Of the heat in those grains, tunnelling aside, half is carried below 90 cm⁻¹ and nine tenths below 408, and the lowest three branches carry 43%. With the bulk crystal's tunnelling, the conductivity within such a grain is 0.74 W/(m K) along a, 0.79 along b and 0.63 along c. Tunnelling isn't calculated again for the mean values without four-phonon scattering, with one isotope of each element and in grains, but is held at 0.58 W/(m K).", "By the fitted force constants, the lowest optical mode at Γ is 45 cm⁻¹, with 58% of its kinetic energy on F (28% on F4 and 12% on F3) and 42% on Ag (29% on Ag2 and 14% on Ag1); and the lowest mode of the waves that double the cell, at q = (0, 1/2, 1/2), is 31 cm⁻¹, with 64% of its kinetic energy on Ag (33% on Ag1 and 31% on Ag2), 26% on F and 11% on Cu. Under 40 cm⁻¹ the fit can be off by tens of cm⁻¹, and can hide a weak instability.", "At 600 K its phonons are strongly damped. Heat then also shifts their frequencies, which is left out, and can change the value by a third or more.", "A separate calculation of its harmonic spectrum, by frozen waves, found no imaginary mode at its own wavevectors.", "The remaining notes are on the crystal's structure and ground state.", "Without a U, the gap in r²SCAN of a compound with moments on an open d shell can be several times too narrow."]}, "run_times": {"this_property": ["Drawing of randomly displaced supercells: 6 s on 4 vCPUs (Intel Xeon).", "r²SCAN single point, 74 runs (spin-polarised): from 52 s (120 atoms, 4 k-points) to 5.2 min (200 atoms, 6 k-points) on 16 vCPUs, summing to 2.7 h.", "PBEsol+U single point, 3 runs (40 atoms, spin-polarised): from 23 s (16 k-points) to 46 s (90 k-points) on 16 vCPUs (AMD EPYC), summing to 1.7 min.", "PBEsol+U search for the lowest filling of the orbitals (40 atoms, 8 k-points, spin-polarised, light settings): 94 s on 4 vCPUs (AMD EPYC).", "PBEsol+U relaxation (40 atoms, 16 k-points, spin-polarised, 6 steps): 50 s on 16 vCPUs (AMD EPYC).", "PBEsol+U single point with band energies, 2 runs (40 atoms, 90 k-points, spin-polarised): 53 s (bands at 7 k-points) and 88 s (bands at 88 k-points) on 16 vCPUs (AMD EPYC).", "PBEsol+U DFPT permittivity and Born charges with their ground state (40 atoms, 48 k-points, 4×4×4 k-mesh for the field's response in a reduced basis, spin-polarised): 14 min on 32 vCPUs (AMD EPYC).", "phono3py and FourPhonon, phonon Boltzmann transport with three-phonon scattering and randomly sampled four-phonon processes, after a fit of force constants to given forces (20 atoms, 405 three-phonon q-points): 20 min on 16 vCPUs (AMD EPYC).", "Together these used 57 vCPU-hours."]}}